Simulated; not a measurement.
{"formula": "C8H8Cl2N2", "space_group": "P2_1/c", "property": "electric field gradients and quadrupole couplings", "method": {"name": "r²SCAN+rVV10", "program": "dft", "known_error": "In our tests on 74 crystals, 83 quadrupole couplings of various elements lay typically 10% from the measured ones, and within 25% four times in five, though small ones can be far off."}, "notes": ["The gradients are for atoms at rest. Vzz is the tensor's principal value of largest size. A coupling is the size of eQVzz/h, for the isotope's tabulated quadrupole moment Q (Stone, IAEA, INDC(NDS)-0833, 2021). A site's number counts its element's sites in the structure's order.", "Our tests had no ²H, and no ¹⁴N in a molecule. Where water or a CH₃, NH₃ or NH₄ group turns, a measured coupling is an average, and can be far smaller.", "The remaining notes are on the crystal's structure and ground state.", "In a crystal of molecules, the gap in r²SCAN+rVV10 was typically 35 to 45% narrower than by G₀W₀ in our tests."], "caution": "Some of these results are doubtful; see the notes after them.", "values": {"sites": {"C1": {"Vzz_1e21_V_per_m2": 4.37, "asymmetry": 0.56}, "C2": {"Vzz_1e21_V_per_m2": -1.95, "asymmetry": 0.61}, "C3": {"Vzz_1e21_V_per_m2": -2.61, "asymmetry": 0.23}, "C4": {"Vzz_1e21_V_per_m2": 2.5, "asymmetry": 0.38}, "C5": {"Vzz_1e21_V_per_m2": -2.65, "asymmetry": 0.26}, "C6": {"Vzz_1e21_V_per_m2": 2.91, "asymmetry": 0.05}, "C7": {"Vzz_1e21_V_per_m2": 2.37, "asymmetry": 0.44}, "C8": {"Vzz_1e21_V_per_m2": 3.13, "asymmetry": 0.16}, "H1": {"Vzz_1e21_V_per_m2": 2.7, "asymmetry": 0.05, "isotope": "2H", "quadrupole_coupling_size_MHz": 0.186, "highest_NQR_line_MHz": 0.142}, "H2": {"Vzz_1e21_V_per_m2": 2.65, "asymmetry": 0.06, "isotope": "2H", "quadrupole_coupling_size_MHz": 0.183, "highest_NQR_line_MHz": 0.14}, "H3": {"Vzz_1e21_V_per_m2": 2.34, "asymmetry": 0.19, "isotope": "2H", "quadrupole_coupling_size_MHz": 0.162, "highest_NQR_line_MHz": 0.129}, "H4": {"Vzz_1e21_V_per_m2": 2.9, "asymmetry": 0.07, "isotope": "2H", "quadrupole_coupling_size_MHz": 0.201, "highest_NQR_line_MHz": 0.154}, "H5": {"Vzz_1e21_V_per_m2": 2.54, "asymmetry": 0.17, "isotope": "2H", "quadrupole_coupling_size_MHz": 0.176, "highest_NQR_line_MHz": 0.139}, "H6": {"Vzz_1e21_V_per_m2": 2.89, "asymmetry": 0.05, "isotope": "2H", "quadrupole_coupling_size_MHz": 0.2, "highest_NQR_line_MHz": 0.153}, "H7": {"Vzz_1e21_V_per_m2": 2.91, "asymmetry": 0.07, "isotope": "2H", "quadrupole_coupling_size_MHz": 0.201, "highest_NQR_line_MHz": 0.154}, "H8": {"Vzz_1e21_V_per_m2": 2.83, "asymmetry": 0.05, "isotope": "2H", "quadrupole_coupling_size_MHz": 0.195, "highest_NQR_line_MHz": 0.149}, "N1": {"Vzz_1e21_V_per_m2": -3.88, "asymmetry": 0.88, "isotope": "14N", "quadrupole_coupling_size_MHz": 1.92, "highest_NQR_line_MHz": 1.86}, "N2": {"Vzz_1e21_V_per_m2": -4.23, "asymmetry": 0.75, "isotope": "14N", "quadrupole_coupling_size_MHz": 2.09, "highest_NQR_line_MHz": 1.96}, "Cl1": {"Vzz_1e21_V_per_m2": 4.41, "asymmetry": 0.37, "Vzz_axis": "at 23° to the line to its nearest atom, an H", "isotope": "35Cl", "quadrupole_coupling_size_MHz": 8.7, "highest_NQR_line_MHz": 4.45}, "Cl2": {"Vzz_1e21_V_per_m2": 37.8, "asymmetry": 0.01, "Vzz_axis": "towards a neighbouring C", "isotope": "35Cl", "quadrupole_coupling_size_MHz": 74.6, "highest_NQR_line_MHz": 37.3}}}, "structure": {"cell": {"a": 6.918, "b": 9.36, "c": 13.922, "beta": 103.92}, "sites": [["C", "4e", 0.1676, 0.1728, 0.1353], ["C", "4e", 0.2061, 0.1912, 0.5901], ["C", "4e", 0.241, 0.0296, 0.4804], ["C", "4e", 0.2461, 0.5457, 0.8951], ["C", "4e", 0.2717, 0.5376, 0.0732], ["C", "4e", 0.2855, 0.6906, 0.9065], ["C", "4e", 0.3134, 0.683, 0.0845], ["C", "4e", 0.3205, 0.7423, 0.4994], ["H", "4e", 0.0519, 0.1107, 0.0864], ["H", "4e", 0.1271, 0.1933, 0.2049], ["H", "4e", 0.1817, 0.2525, 0.4418], ["H", "4e", 0.218, 0.495, 0.8232], ["H", "4e", 0.2414, 0.0579, 0.7124], ["H", "4e", 0.2883, 0.755, 0.8423], ["H", "4e", 0.338, 0.7355, 0.1557], ["H", "4e", 0.3525, 0.6289, 0.504], ["N", "4e", 0.2018, 0.1713, 0.495], ["N", "4e", 0.2494, 0.0679, 0.6391], ["Cl", "4e", 0.1571, 0.0903, 0.8426], ["Cl", "4e", 0.3893, 0.0634, 0.1613]], "relaxed_in": "r²SCAN+rVV10", "starting_structure": "a measured one from the Crystallography Open Database"}, "ground_state": {"method": "r²SCAN+rVV10", "program": "dft", "energy_above_hull_meV_per_atom": 248, "magnetic_order": "none"}, "notes_on_the_results": {"notes": ["By Löwdin's projections, Cl1's p orbital along the axis of Vzz holds 1.82 electrons, and the two across it 1.94 each on average; Cl2's p orbital along the axis of Vzz holds 1.26 electrons, and the two across it 1.96 each on average. These counts move charge from anions to cations, so they compare only between sites with like neighbours, and to about 0.03 electron. In our tests such counts followed large changes of a gradient, but not always those of about 10%.", "Where the asymmetry is near 1, Vzz's sign and axis say little.", "The remaining notes are on the crystal's structure and ground state.", "Its volume ends 6% smaller than in the measured structure from which it began. The calculation leaves out thermal and zero-point expansion."]}, "run_times": {"this_property": ["r²SCAN+rVV10 single point with electric field gradients (80 atoms, 48 k-points): 39 s on 16 vCPUs (Intel Xeon).", "r²SCAN+rVV10 single point (80 atoms, 48 k-points): 58 s on 16 vCPUs (Intel Xeon).", "Together these used 26 vCPU-minutes."]}}